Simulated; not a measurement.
{"formula": "Co4MnS8", "space_group": "C2/m", "property": "lattice thermal conductivity", "of": {"temperature_K": 300}, "method": {"name": "the phonons' Boltzmann equation with three-phonon, four-phonon and isotope scattering but none by electrons or spins, and wave-like tunnelling between branches, on forces from r²SCAN", "program": "The DFT code, phono3py 4.13 and FourPhonon 1.3, with our own scripts for the force constants", "known_error": "In our test on six metals, against the lattice's part in published calculations that have the electrons' scattering, three came within 15% and three were about 2 to 4 times too high, and four carbides and nitrides that we checked for their high values were 4 to 9 times too high."}, "notes": ["The conductivity is a mean over directions, for the perfect lattice as it is at 0 K, whether or not that survives to this temperature.", "The force constants were fitted to the forces in 108 randomly displaced supercells, without the long-range forces of Born charges, which need a gap.", "The forces are those of the ferromagnetic state that was calculated, at 0 K. Heat that the spins carry is left out, and so is their scattering of phonons. That scattering would lower the lattice's part, above all where the spins are disordered.", "In r²SCAN the crystal has no gap, or one of under 0.1 eV. Heat that electrons carry, which is most of a good metal's, is left out, and so is their scattering of phonons. In our test, InAs, InSb and black phosphorus, whose calculated gaps are under 0.1 eV, came within 13% of their measured conductivities. Cu, TiC and θ-TaN came within 15% of the lattice's part in published calculations that have that scattering, but W was 4 times as high. Al was about 2 to 3.5 times as high as published even without it. TiN, HfN, TaC and NbC, which were checked for their high values, were 4 to 9 times as high as published lattice parts.", "The strongest bonds set the cubic forces' share, which says little of a loosely held atom.", "The carriers' medians are weighted by the heat that each mode carries, and that of the free path needn't be the product of the other two. These medians follow whichever modes still carry the heat, so more scattering can raise them.", "The carriers' speed along a direction is only its part that way, and the figures that name no direction are of the mean.", "Branches are counted from the lowest at each wavevector.", "The phonons' mesh has 630 wavevectors, and a listed mode's share of the heat is that of all its equivalent wavevectors together. The modes nearest Γ also stand for the longer waves that the mesh misses, so their shares, and those of the lowest frequencies, depend on the mesh.", "Tunnelling between branches is in the conductivity, and is left out of the shares of the heat and of the medians.", "The crystal is taken as perfectly ordered, and any mixing of its elements on one kind of site, as in a solid solution, would usually lower the conductivity, and greatly if their masses differ widely.", "An element's sites are numbered in the order in which the structure lists them.", "The heat capacity and the diffusivity too are the vibrations' alone.", "The supercells' electrons are smeared by 0.2 eV, which weakens any anomaly that comes from the Fermi surface.", "Wavevectors q are in the reciprocal axes of the conventional cell.", "The remaining notes are on the crystal's structure and ground state.", "Without a U, r²SCAN can turn an insulating sulfide or selenide with moments into a metal, as r²SCAN did GaV₄S₈ in our tests, though most such metals had no gap in HSE06 either.", "r²SCAN can give a metal moments that are too large, or that the real one lacks, and can choose the wrong order."], "values": {"conductivity_W_per_m_K": 11, "conductivity_by_axis_W_per_m_K": {"a": 2.6, "b": 14, "c": 9.7}, "principal_conductivities_W_per_m_K": [2.6, 14, 15], "isotopically_pure_conductivity_W_per_m_K": 11, "conductivity_in_100_nm_grains_W_per_m_K": 7.1, "conductivity_by_axis_within_one_100_nm_grain_W_per_m_K": {"a": 1.6, "b": 9.3, "c": 6.3}, "frequency_below_which_heat_is_carried_in_100_nm_grains_cm-1": {"50%": 95, "90%": 180}, "percent_of_heat_by_the_lowest_three_branches_in_100_nm_grains": 67, "lattice_thermal_diffusivity_mm2_per_s": 4.5, "isochoric_heat_capacity_MJ_per_m3_K": 2.33, "heat_carriers": {"median_free_path_nm": 35, "median_speed_km_per_s": 3.1, "median_lifetime_ps": 12, "percent_of_heat_capacity_that_carries_half_the_heat": 2.0}, "heat_carriers_along_the_best_direction": {"median_speed_km_per_s": 2.7, "median_lifetime_ps": 11, "percent_of_heat_capacity_that_carries_half_the_heat": 1.4}, "heat_carriers_along_the_worst_direction": {"median_speed_km_per_s": 1.6, "median_lifetime_ps": 19, "percent_of_heat_capacity_that_carries_half_the_heat": 0.32}, "frequency_below_which_heat_is_carried_cm-1": {"50%": 80, "90%": 157}, "percent_of_heat_by_frequency_cm-1": {"0 to 40": 14, "40 to 60": 16, "60 to 80": 19, "80 to 100": 17, "100 to 120": 12, "120 to 140": 8, "140 to 160": 5, "160 to 180": 3, "180 to 200": 2, "over 200": 5}, "percent_of_heat_by_branch": {"1": 17, "2": 25, "3": 34, "4": 5, "5": 4, "6": 3, "7 to 39": 11}, "modes_that_carry_the_most_heat": [{"branch": 3, "at": "q = (0, 1/9, 1/7)", "equivalent_wavevectors": 4, "frequency_cm-1": 64, "speed_km_per_s": 6.1, "lifetime_ps": 30, "percent_of_heat": 2.4}, {"branch": 3, "at": "q = (0, 0, 1/7)", "equivalent_wavevectors": 2, "frequency_cm-1": 54, "speed_km_per_s": 6.4, "lifetime_ps": 41, "percent_of_heat": 2.2}, {"branch": 3, "at": "q = (0, 1/9, 0)", "equivalent_wavevectors": 2, "frequency_cm-1": 36, "speed_km_per_s": 6.4, "lifetime_ps": 59, "percent_of_heat": 2.1}, {"branch": 3, "at": "q = (1/5, 1/9, 0)", "equivalent_wavevectors": 4, "frequency_cm-1": 56, "speed_km_per_s": 5.8, "lifetime_ps": 23, "percent_of_heat": 1.6}, {"branch": 2, "at": "q = (0, 0, 1/7)", "equivalent_wavevectors": 2, "frequency_cm-1": 31, "speed_km_per_s": 3.8, "lifetime_ps": 68, "percent_of_heat": 1.3}, {"branch": 3, "at": "q = (1/5, 1/9, −1/7)", "equivalent_wavevectors": 4, "frequency_cm-1": 48, "speed_km_per_s": 5.7, "lifetime_ps": 20, "percent_of_heat": 1.3}, {"branch": 2, "at": "q = (0, 1/9, 0)", "equivalent_wavevectors": 2, "frequency_cm-1": 21, "speed_km_per_s": 3.8, "lifetime_ps": 88, "percent_of_heat": 1.1}, {"branch": 2, "at": "q = (0, 1/9, 1/7)", "equivalent_wavevectors": 4, "frequency_cm-1": 38, "speed_km_per_s": 3.9, "lifetime_ps": 32, "percent_of_heat": 1.0}], "heat_capacity_weighted_anharmonic_linewidth_percent_of_frequency": 0.8, "cubic_forces_at_classical_thermal_displacements_percent_of_harmonic": 17, "four_phonon_percent_of_heat_carrying_phonons_scattering": 4, "tunnelling_percent_of_conductivity": 2}, "structure": {"cell": {"a": 10.463, "b": 6.701, "c": 7.741, "beta": 131.69}, "sites": [["Co", "4g", 0, 0.2632, 0], ["Co", "4i", 0.2646, 0, 0.5073], ["Mn", "2c", 0, 0, 0.5], ["S", "4i", 0.0222, 0, 0.8284], ["S", "4i", 0.4674, 0, 0.1654], ["S", "8j", 0.2228, 0.2457, 0.6696]], "relaxed_in": "r²SCAN", "starting_structure": "a calculated one from the Alexandria database"}, "ground_state": {"method": "r²SCAN", "program": "dft", "energy_above_hull_meV_per_atom": 57, "magnetic_order": "ferromagnetic"}, "notes_on_the_results": {"notes": ["The direction of the lowest principal value lies along a.", "The conductivity would be 4% higher without four-phonon scattering, and 1% lower in the relaxation-time approximation.", "Our own correction for the longest sound waves, which phono3py's mesh samples poorly, gives 9% of the conductivity.", "The grains' walls are taken to scatter every phonon. The conductivity in grains includes 0.26 W/(m K) of tunnelling, which was calculated again with the walls' scattering added to the modes' widths. The values by axis within one grain include tunnelling.", "By the fitted force constants, the lowest optical mode at Γ is 152 cm⁻¹, with 52% of its kinetic energy on S (27% on S1 and 17% on S2) and 48% on Co (44% on Co2); and the lowest mode of the waves that double the cell, at q = (1, 0, 1/2), is 61 cm⁻¹, with 54% of its kinetic energy on Co (28% on Co2 and 26% on Co1) and 46% on S (21% on S3 and 13% on S2). A mode can be low because its atoms are heavy, so these shares needn't show which atom is held most loosely.", "A separate calculation of its harmonic spectrum, by frozen waves, found no imaginary mode at its own wavevectors."]}, "run_times": {"this_property": ["Drawing of randomly displaced supercells: 2 s on 4 vCPUs (AMD EPYC).", "r²SCAN single point, 112 runs (spin-polarised): from 28 s (39 atoms, 32 k-points) to 3.9 min (65 atoms, 60 k-points) on 16 vCPUs (AMD EPYC), summing to 2.2 h.", "phono3py and FourPhonon, phonon Boltzmann transport with three-phonon scattering and randomly sampled four-phonon processes, after a fit of force constants to given forces (13 atoms, 630 three-phonon q-points): 7.9 min on 16 vCPUs (AMD EPYC).", "Together these used 38 vCPU-hours."]}}